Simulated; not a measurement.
{"formula": "CsRbPb2Sb2", "space_group": "P3m1", "property": "band gap", "method": {"name": "HSE06, without phonons or spin–orbit coupling, but for the values that name the coupling", "program": "dft", "known_error": "In our tests on 56 compounds of Tl, Pb or Bi, HSE06 without spin–orbit coupling missed the measured gap by 0.5 eV on average, and was usually too wide."}, "notes": ["HSE06's band edges were sought on its k-mesh, at points where the ground state's bands lie at or near their edges, and where its own levels pointed to a narrower gap. So a place that symmetry doesn't fix is usually taken from those bands, and is only rough.", "The change that spin–orbit coupling makes to the gap is from HSE06 made self-consistent with it.", "The gap with the coupling is the one to compare with measurement.", "In our tests on 16 gaps under 4 eV, HSE06 with the coupling was 0.2 eV narrower than measured on average, and it can be 1 eV narrower in an ionic crystal.", "Coordinates of k are in the reciprocal axes of the conventional cell.", "The remaining notes are on the crystal's structure and ground state.", "The ground state's two gaps alone don't show whether spin–orbit coupling has inverted the bands."], "caution": "Some of these results are doubtful; see the notes after them.", "structure": {"cell": {"a": 4.591, "c": 13.497}, "sites": [["Cs", "1a", 0, 0, 0], ["Rb", "1b", "1/3", "2/3", 0.5007], ["Pb", "1c", "2/3", "1/3", 0.2159], ["Pb", "1c", "2/3", "1/3", 0.7013], ["Sb", "1a", 0, 0, 0.3211], ["Sb", "1b", "1/3", "2/3", 0.8065]], "relaxed_in": "r²SCAN+rVV10", "starting_structure": "a calculated one from the Open Quantum Materials Database"}, "values": {"band_gap_eV": 0.68, "gap_type": "indirect", "valence_top_at": "near k = (0.06, 0.04, 0.01)", "conduction_bottom_at": "Γ", "least_direct_gap_eV": 0.83, "least_direct_gap_at": "near k = (0.06, 0, 0)", "band_gap_with_spin_orbit_eV": 0.29, "gap_type_with_spin_orbit": "indirect, but nearly direct", "least_direct_gap_with_spin_orbit_eV": 0.31}, "ground_state": {"method": "r²SCAN+rVV10", "program": "dft", "energy_above_hull_meV_per_atom": 14, "band_gap_eV": 0.59, "band_gap_with_spin_orbit_eV": 0.24, "magnetic_order": "none"}, "notes_on_the_results": {"notes": ["At their nearest, the two edges' k-points lie 0.15 Å⁻¹ apart.", "In so narrow a gap the coupling may have inverted the bands, which this calculation doesn't check."]}, "run_times": {"this_property": ["HSE06 single point with band energies, 2 runs (6 atoms): 27 s (54 k-points, bands at 5 k-points) and 37 s (72 k-points, bands at 3 k-points) on 16 vCPUs (Intel Xeon).", "HSE06+SOC single point with band energies, 5 runs (6 atoms, 54 k-points): from 2.0 min (bands at 4 k-points) to 12 min (bands at 21 k-points) on 16 vCPUs, summing to 30 min.", "Together these used 8.4 vCPU-hours."]}}